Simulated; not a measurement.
{"step": "Al(CH3)ClI* → Al(CH3)I* + Cl*", "face": "θ-CuAl₂(101)", "about": "Part of a network of reactions for the thermal atomic layer deposition of CuAl2 on itself. The slab was cut from the crystal at rev-vdW-DF2's lattice (a = 6.044, c = 4.870 Å), and is 6.3 Å thick, with its lowest 42% of atoms held and Al and Cu outermost. In rev-vdW-DF2 its surface energy is 20% above that of the lowest face that was tried, (001), at chemical potentials midway between those of the film's equilibria with its two neighbouring solids. In rev-vdW-DF2's tests of this slab with Cl, CO and an adatom, a finer k-mesh than the energies' moved an energy of adsorption by up to 0.03 eV (2.5%), a wider cell (where the site was the same) by 0.01 eV (1.1%), and more held layers by 0.11 eV (10.4%), where the percentages are of those energies' mean size. By rev-vdW-DF2's static energies this ending would take up more Al even at the film's Al-poor limit, so a lone fragment here binds to a face that would probably be partly covered. The film is taken to be this form of the crystal, though it may grow in another, or be amorphous.", "method": "Plane-wave PAW DFT in our DFT code. rev-vdW-DF2 made the structures and vibrations, from starts that learned potentials proposed, and r²SCAN+rVV10, optB88-vdW and RPBE are single points on those structures. optB88-vdW is close kin to rev-vdW-DF2, so their agreement shows little, and RPBE has no dispersion, so it binds large fragments too weakly. A star marks what is adsorbed. Each fragment is alone in its cell on a clean face, where a film that grows is crowded and rough. Energies are electronic, with no zero-point energy unless they say so. The slab is Al48Cu24, with its lowest 30 atoms held, in a cell of 1.41 nm² by 25 Å, with a dipole correction. Its k-mesh is 2×2 shifted for structures and 3×3 shifted for energies, which are extrapolated from a Gaussian smearing of 0.2 eV. Each energy had a search for lower electronic states. rev-vdW-DF2's also tested for a magnet, and the other methods have spin only where it found one. Wavenumbers are with the slab held still, so by the reduced mass the stretch of a bond to one of its atoms is too low, by up to about half where that atom is much the lighter. Reactants and products are each at their lowest found, and apart, from runs that aren't among those timed here. Free molecules and solids were relaxed in rev-vdW-DF2 too, in cells and meshes of their own, and each method has one cutoff for them and the slab. Atoms count as bonded within 1.22 times the sum of their covalent radii plus 0.1 Å, and hollows of different stacking aren't told apart.", "search": "The learned potential PET-MAD began 18 scans and 40 guesses with the bonds half made, and refined the lowest, which it also tried at 24 other places. Another learned potential climbed from 32 copies of the lowest tops. DFT tried 4 of the lowest paths, and a lower one may exist. Moves between sites and conformers are taken to be faster than the step. One calculator jumped between all these structures, which is the likely cause of any warning on its trajectory's energy.", "known_errors": ["Against 15 barriers of small molecules on Ru, Rh, Ir and NiAl, derived from measurements (three are those of functionals that match molecular beams, one of them RPBE), the mean absolute error was 0.41 eV (46% of the mean size) in rev-vdW-DF2, 0.50 (55%) in r²SCAN+rVV10, 0.35 (39%) in optB88-vdW and 0.16 (18%) in RPBE. On average rev-vdW-DF2 put the 7 from the gas 0.56 eV (77%) too low, the 5 splittings on the surface 0.29 eV (31%) too low and the 3 recombinations 0.28 eV (22%) too high. In rev-vdW-DF2, 29 differences between them of over 0.2 eV (0.87 on average) were 58% off, and 86% had the right sign. So rev-vdW-DF2 missed our pass mark (0.2 eV and 25%, with differences under 50% off and 85% right in sign). RPBE met it. Trends between faces are barely tested. No measured case had a halogen, a precursor or a large ligand, or was on Mo or a silicide.", "In all 26 whole reactions that were checked against tabulated enthalpies (of metal halides, carbonyls and RuO₄), all four methods put the way from the gaseous precursor to the film too far uphill, by a mean 1.6 to 1.9 eV a molecule (47% to 57% of the mean size). Their spread doesn't show this error, and how it's shared among the steps is unknown.", "A random 162 steps were searched again on PET-MAD alone, about three times as hard and from another seed. In rev-vdW-DF2 its top was over 0.1 eV lower (about 14% of a typical barrier) in 24, and that much higher in 11. Only 10 of the lower ones were converged saddles that lead to the products, and those were at most 0.5 eV lower.", "As a test of the program alone, VASP made r²SCAN+rVV10 single points on the same structures for 1099 steps of smaller fragments without spin. Its barriers differed from our DFT code's by a mean 0.004 eV (0.6% of their mean size), and by at most 0.03."], "outcome": "The top is a saddle that was converged on DFT's forces, with a negative curvature along its mode. DFT relaxations from its two sides gave the structures before and after it. Those could stop at 0.05 eV/Å, so either may be a shelf and no true minimum.", "top_above_the_reactants_eV": {"rev-vdW-DF2": 0.06, "r²SCAN+rVV10": 0.07, "optB88-vdW": 0.05, "RPBE": 0.05, "range": "0.02 eV, of values near zero (0.02 eV without RPBE)"}, "top_above_the_free_molecule_eV": {"rev-vdW-DF2": -1.51, "r²SCAN+rVV10": -1.75, "optB88-vdW": -1.55, "RPBE": -0.65, "range": "1.10 eV, 81% of their mean size (0.24 eV without RPBE)", "signs": "agree"}, "reaction_energy_eV": {"rev-vdW-DF2": 0.05, "r²SCAN+rVV10": -0.01, "optB88-vdW": 0.06, "RPBE": 0.01, "range": "0.07 eV, of values near zero (0.07 eV without RPBE)", "signs": "too near zero to tell"}, "rates": {"about": "By transition-state theory, at kT/h over the highest in free energy of the top and the two sides, with no tunnelling, diffusion or count of equivalent paths. Where two fragments meet, a constant is per site, and is to be multiplied by both coverages. The adsorbate's atoms vibrate harmonically on a rigid slab, with imaginary modes and those under 50 cm⁻¹ raised to that, which understates the entropy of what is loosely bound.", "°C": [200, 300, 400], "forward": {"rev-vdW-DF2_zero_point_change_to_the_top_eV": -0.01, "rev-vdW-DF2_prefactor_over_the_top_at_300_°C_per_s": "5.1e+12", "log10_rate_constant_per_s": {"rev-vdW-DF2": [12.1, 12.2, 12.3], "r²SCAN+rVV10": [12.1, 12.2, 12.3], "optB88-vdW": [12.2, 12.3, 12.4], "RPBE": [12.3, 12.4, 12.4], "range": [0.2, 0.2, 0.1], "range_without_RPBE": [0.1, 0.1, 0.1]}}, "backward": {"rev-vdW-DF2_zero_point_change_to_the_top_eV": 0.0, "rev-vdW-DF2_prefactor_over_the_top_at_300_°C_per_s": "2.5e+12", "log10_rate_constant_per_s": {"rev-vdW-DF2": [12.3, 12.3, 12.3], "r²SCAN+rVV10": [11.6, 11.8, 11.9], "optB88-vdW": [12.5, 12.5, 12.5], "RPBE": [12.0, 12.1, 12.1], "range": [0.9, 0.7, 0.6], "range_without_RPBE": [0.9, 0.7, 0.6]}}, "from_the_gas": {"about": "Of an ideal gas that is trapped at every collision, and then either leaves or takes this step, on 15 sites a nm².", "collisions_per_site_and_s_at_10_Pa": [5600.0, 5100.0, 4700.0], "log10_chance_per_collision": {"rev-vdW-DF2": [0.0, 0.0, 0.0], "r²SCAN+rVV10": [0.0, 0.0, 0.0], "optB88-vdW": [0.0, 0.0, 0.0], "RPBE": [0.0, -0.1, -0.4], "range": [0.0, 0.1, 0.4], "range_without_RPBE": [0.0, 0.0, 0.0]}}}, "in_rev-vdW-DF2": {"apart": {"Al(CH3)ClI*": "Al to 1 Al and 1 Cu; Cl to 1 Al; I to 1 Al", "Al(CH3)I*": "Al to 1 Al and 1 Cu; I to 1 Al", "Cl*": "Cl to 1 Al and 1 Cu"}, "along_the_path": {"before": {"eV_against_the_top_on_the_structures_mesh": -0.07, "parting_Al1–Cl6_Å": 2.43, "bonded": "Al to 1 Al and 1 Cu; Cl to 1 Al; I to 1 Al"}, "top": {"eV_against_the_top_on_the_structures_mesh": 0.0, "parting_Al1–Cl6_Å": 3.04, "bonded": "Al to 1 Al and 1 Cu; Cl to 1 Al; I to 1 Al"}, "after": {"eV_against_the_top_on_the_structures_mesh": -0.09, "parting_Al1–Cl6_Å": 4.11, "bonded": "Al to 1 Al and 1 Cu; Cl to 1 Al and 1 Cu; I to 1 Al"}}, "at_the_top": {"bonds_to_the_slab_Å": {"Al1–Cu(s)": [2.34], "Al1–Al(s)": [3.04], "Cl6–Al(s)": [2.2], "I7–Al(s)": [3.05]}, "own_bonds_Å": {"Al1–C2": 1.95, "C2–H3": 1.1, "C2–H4": 1.1, "C2–H5": 1.1, "Al1–I7": 2.67}, "bader_charge_e": -0.34, "bader_charges_e": {"Al1": 1.85, "C2": -0.72, "H3": 0.01, "H4": 0.01, "H5": 0.02, "Cl6": -0.82, "I7": -0.69}, "work_function_eV": {"clean": 4.6, "with_it": 4.68}, "d_band_centre_of_the_bonded_atoms_when_clean_eV": -3.3, "largest_move_of_a_slab_atom_Å": 0.24, "wavenumbers_cm-1": "74i 22 24 45 56 69 101 109 125 182 262 277 625 643 656 1166 1390 1392 2930 3009 3023", "structure_Å": "Al1 0.00 0.00 1.92; C2 0.78 0.79 3.53; H3 0.13 1.59 3.91; H4 1.76 1.22 3.30; H5 0.91 0.04 4.33; Cl6 2.13 -2.16 2.09; I7 -2.27 -1.26 2.57; Cu(s) 0.31 0.03 -0.40; Al(s) -1.08 2.07 -0.03; Al(s) 1.95 -1.71 -0.06; Al(s) -3.91 -1.62 0.02"}}, "notes": ["No barrier was sought between the gas and its adsorbed state."], "run_times": ["a search for a fragment's poses with the learned potential PET-MAD (79 atoms): 850 s on 16 vCPUs (Intel Xeon).", "a search for a step's saddles with the learned potential PET-MAD (79 atoms): 397 s on 16 vCPUs (Intel Xeon).", "rev-vdW-DF2 search for a saddle and its ends in our DFT code, with the learned potential PET-MAD choosing the steps, 2 runs (79 atoms): 298 to 460 s each on 16 vCPUs (AMD EPYC).", "rev-vdW-DF2 relaxation of a slab in our DFT code (72 atoms): 53 s on 16 vCPUs (Intel Xeon).", "rev-vdW-DF2 single point on a slab in our DFT code, with a search for lower electronic states, 3 runs (72 to 79 atoms): 18 to 824 s each on 16 vCPUs (AMD EPYC, Intel Xeon).", "r²SCAN+rVV10 single point on a slab in our DFT code, with a search for lower electronic states, 2 runs (72 to 79 atoms): 238 to 322 s each on 16 vCPUs (Intel Xeon).", "optB88-vdW single point on a slab in our DFT code, with a search for lower electronic states, 2 runs (72 to 79 atoms): 32 to 58 s each on 16 vCPUs (AMD EPYC, Intel Xeon).", "RPBE single point on a slab in our DFT code, with a search for lower electronic states, 2 runs (72 to 79 atoms): 27 to 31 s each on 16 vCPUs (AMD EPYC).", "searches for saddles and their ends with a learned potential, and not DFT (79 atoms): 21 s on one shared H100.", "rev-vdW-DF2 force constants of an adsorbate by finite differences in our DFT code, 2 runs (79 atoms): 366 to 778 s each on 16 vCPUs (AMD EPYC, Intel Xeon)."]}